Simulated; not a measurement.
{"material": "amorphous Sn₅₂Zn₃₅W₁₃ oxide", "family": "amorphous oxide semiconductors", "design": {"base": "Sn", "second": "W", "second_percent": 13, "third": "Zn", "third_percent": 35, "fourth": null, "fourth_percent": 0}, "nominal_atomic_percent": {"O": 64.03, "Sn": 18.71, "W": 4.68, "Zn": 12.59}, "method": "One cell of this glass, which learned potentials quenched from the melt and DFT then relaxed. One cell's values scatter about the glass's. Springs kept the hot anions from pairing. So fast a quench leaves more disorder than a real glass has, and the composition may really crystallise or unmix. VASP then calculated the cells in r²SCAN+rVV10 at one k-point, without spin. A cell counts as relaxed if no force is over 0.15 eV/Å. A learned potential proposes how the ions follow a strain or a field, and directions in which it slides are pinned. That can leave one cell's modulus a fifth too high. The moduli are Voigt's averages, an upper bound. Neighbours are counted within 1.32 times the cation's usual distance to its three nearest anions, and their means are over the cations. The mean bond length averages each kind of bond's median. The formation energy is from the elements' crystals and molecules, whose runs had their own cutoff and k-meshes, with no correction. The electrons' responses are plain r²SCAN's. ε∞ is from our DFT code, by perturbation theory on a 3×3×3 mesh, with the cells as VASP had relaxed them. The ions' part of κ is VASP's, with Born charges from a finite field at one k-point. The spectrum is VASP's, of independent electrons on a 3×3×3 mesh, with the empty bands raised by HSE06's shift. Tauc's line is fitted where α is 30,000 to 200,000 per cm, and no gap is given where it ends well below the cells' lowest transitions. The index is at 633 nm, from our DFT code's ε∞, with that spectrum's dispersion.", "check_against_measurements": {"summary": "Against measurements on dense films and bulk glasses of oxides and oxynitrides, this method's mean error, and its root-mean-square error in a change, were: density 1% low and 5% (45 cases); Young's modulus 18% low and 21% (29 cases); index 1% high and 3% (34 cases); dielectric constant κ 3% low and 37% (76 cases); Tauc gap 13% low and 23% (31 cases, and 1 with no value). Over amorphous materials of all sorts, they were 1% high and 2% for 50 bond lengths, and 1% high and 13% for 53 coordination numbers. No formation energy or thermal conductivity was compared. Those cases had ε∞ from VASP's finite field at one k-point, so the index and κ with our DFT code's ε∞ haven't been compared with measurements.", "properties": {"density": {"bar": "met", "least_change_taken_as_resolved": "12%"}, "Young's modulus": {"bar": "missed, with an error in a change of 21% (23% among films), against a bar of 11% and 64% for predicting no change", "least_change_taken_as_resolved": "26%"}, "refractive index": {"bar": "missed, with an error in a change of 4.1% among films, against a bar of 3.5% and 19% for predicting no change", "least_change_taken_as_resolved": "7%"}, "dielectric constant κ": {"bar": "missed, with an error in a change of 37% (45% among films), against a bar of 15% and 90% for predicting no change", "least_change_taken_as_resolved": "57%"}, "mean bond length": {"bar": "missed, with an error in a change of 2.7% among films, against a bar of 2% and 22% for predicting no change", "least_change_taken_as_resolved": "4%"}, "mean coordination number": {"bar": "missed, with an error in a change of 13% (15% among films), against a bar of 10% and 69% for predicting no change", "least_change_taken_as_resolved": "17%"}}}, "atoms_in_the_cell": {"O": 66, "Sn": 19, "W": 5, "Zn": 13}, "density_g_per_cm3": 6.479, "youngs_modulus_gpa": 107.139, "mean_coordination": 5.135, "mean_bond_length_angstrom": 2.008, "formation_energy_ev_per_atom": -1.806, "static_dielectric_constant": 15.896, "refractive_index": 2.114, "tauc_gap_ev": 3.174, "bulk_modulus_gpa": 96.675, "shear_modulus_gpa": 40.728, "electronic_dielectric_constant": 4.262, "hse06_gap_between_levels_at_gamma_ev": 2.786, "failures": [], "structure_from_the_learned_potential": {"cubic_cell_side_angstrom": 10.938, "positions_angstrom": {"O": [[3.196, 2.016, 4.545], [0.331, 10.099, 8.153], [9.543, 2.058, 4.985], [5.277, 5.62, 0.095], [5.069, 2.882, 10.194], [6.692, 3.793, 8.461], [9.791, 10.519, 4.374], [9.118, 7.786, 8.063], [5.133, 4.284, 4.934], [2.548, 9.032, 6.548], [10.852, 8.034, 5.406], [10.133, 5.091, 6.485], [5.344, 8.652, 6.279], [3.431, 7.115, 1.774], [2.775, 4.286, 3.336], [3.996, 8.652, 8.794], [0.916, 7.405, 7.968], [2.362, 2.956, 9.911], [9.057, 4.781, 3.704], [0.488, 4.655, 9.002], [1.145, 0.482, 5.339], [10.553, 3.872, 1.217], [2.781, 10.721, 0.058], [1.163, 2.175, 7.387], [4.69, 6.92, 4.177], [9.092, 1.553, 2.059], [3.925, 6.549, 6.487], [3.759, 9.368, 3.984], [7.655, 7.42, 10.909], [5.214, 8.86, 0.821], [7.68, 4.26, 0.49], [9.084, 2.508, 7.634], [6.629, 6.121, 2.676], [0.697, 6.31, 2.485], [8.195, 8.755, 5.784], [9.202, 0.029, 7.1], [2.016, 5.254, 0.548], [0.484, 2.833, 3.771], [7.921, 10.016, 0.483], [2.908, 0.082, 8.157], [7.387, 5.943, 6.14], [1.958, 8.009, 10.45], [9.181, 8.384, 2.725], [7.717, 1.61, 10.213], [6.712, 9.374, 8.425], [6.297, 9.226, 3.292], [10.521, 7.019, 0.023], [7.342, 3.374, 5.855], [2.226, 7.055, 4.712], [10.543, 1.591, 10.061], [1.869, 4.754, 6.139], [0.628, 0.386, 2.544], [5.192, 0.519, 9.426], [8.783, 5.31, 9.045], [4.401, 3.542, 1.553], [3.718, 2.789, 7.3], [6.971, 3.382, 2.984], [6.244, 6.62, 8.565], [6.481, 1.377, 7.462], [3.435, 5.185, 8.906], [7.102, 0.315, 4.72], [4.501, 0.243, 6.06], [2.165, 2.151, 1.751], [4.544, 0.902, 2.538], [1.152, 8.63, 2.01], [10.465, 9.969, 0.191]], "Sn": [[3.684, 4.39, 10.726], [8.792, 3.567, 2.063], [8.082, 9.595, 3.963], [5.347, 7.659, 2.427], [2.04, 9.062, 8.639], [8.028, 1.42, 6.087], [10.542, 1.172, 8.119], [8.416, 4.435, 7.274], [7.085, 5.657, 10.118], [10.0, 9.1, 6.797], [7.089, 7.755, 7.143], [10.465, 6.442, 9.047], [4.96, 10.169, 7.767], [9.232, 8.416, 0.726], [7.045, 4.921, 4.342], [2.12, 3.966, 7.98], [2.768, 1.206, 6.379], [9.216, 0.612, 0.346], [3.429, 5.33, 4.898]], "W": [[3.613, 8.205, 5.351], [1.783, 7.107, 1.112], [3.482, 2.464, 2.79], [6.324, 2.047, 9.229], [0.006, 1.04, 4.046]], "Zn": [[5.213, 10.813, 4.203], [4.313, 6.774, 8.36], [6.061, 4.502, 1.647], [0.465, 3.412, 10.553], [0.06, 7.885, 3.519], [5.421, 3.327, 6.59], [4.282, 10.454, 1.174], [3.154, 1.195, 9.793], [1.004, 4.388, 2.449], [1.254, 10.316, 1.04], [10.338, 3.949, 4.981], [0.789, 6.453, 6.153], [6.53, 9.014, 10.342]]}}, "structure_relaxed_by_dft": {"cubic_cell_side_angstrom": 10.92, "positions_angstrom": {"O": [[3.259, 2.076, 4.616], [0.325, 10.092, 8.041], [9.547, 2.032, 4.973], [5.265, 5.612, 0.094], [5.075, 2.9, 10.215], [6.747, 3.846, 8.544], [9.804, 10.45, 4.599], [9.145, 7.826, 7.989], [5.117, 4.27, 4.886], [2.546, 9.035, 6.501], [10.83, 7.99, 5.405], [10.12, 5.105, 6.489], [5.327, 8.618, 6.262], [3.426, 7.082, 1.73], [2.731, 4.281, 3.329], [3.975, 8.627, 8.762], [1.011, 7.331, 7.961], [2.347, 2.948, 9.913], [9.061, 4.733, 3.717], [0.47, 4.643, 8.98], [1.252, 0.41, 5.258], [10.54, 3.763, 1.278], [2.817, 10.749, 0.129], [1.136, 2.156, 7.355], [4.679, 6.902, 4.136], [8.931, 1.511, 2.066], [3.908, 6.53, 6.457], [3.745, 9.36, 3.943], [7.651, 7.375, 10.905], [5.212, 8.847, 0.807], [7.679, 4.231, 0.497], [9.094, 2.54, 7.612], [6.659, 6.118, 2.667], [0.658, 6.328, 2.448], [8.129, 8.736, 5.719], [9.072, 0.046, 7.203], [1.966, 5.24, 0.532], [0.536, 2.78, 3.821], [7.906, 9.975, 0.495], [2.874, 0.064, 8.163], [7.376, 5.948, 6.132], [1.959, 8.05, 10.417], [9.227, 8.457, 2.71], [7.718, 1.558, 10.147], [6.712, 9.374, 8.4], [6.291, 9.204, 3.286], [10.533, 7.011, 10.915], [7.34, 3.388, 5.836], [2.219, 7.048, 4.68], [10.516, 1.598, 10.07], [1.857, 4.711, 6.113], [0.389, 0.341, 2.49], [5.174, 0.541, 9.378], [8.784, 5.359, 9.02], [4.345, 3.557, 1.563], [3.706, 2.764, 7.335], [6.924, 3.381, 3.002], [6.244, 6.635, 8.56], [6.422, 1.509, 7.411], [3.409, 5.179, 8.892], [7.106, 0.349, 4.699], [4.511, 0.24, 6.076], [2.172, 2.017, 1.844], [4.593, 0.927, 2.589], [1.18, 8.638, 1.998], [10.45, 9.94, 0.126]], "Sn": [[3.656, 4.396, 10.713], [8.747, 3.526, 2.084], [8.083, 9.631, 3.918], [5.354, 7.633, 2.392], [2.015, 9.036, 8.573], [8.02, 1.438, 6.09], [10.502, 1.169, 8.137], [8.398, 4.444, 7.274], [7.076, 5.612, 10.089], [9.931, 9.179, 6.656], [7.099, 7.752, 7.133], [10.461, 6.461, 8.984], [4.942, 10.135, 7.774], [9.229, 8.386, 0.709], [7.041, 4.928, 4.342], [2.099, 3.95, 7.968], [2.763, 1.19, 6.397], [9.192, 0.592, 0.362], [3.414, 5.32, 4.88]], "W": [[3.619, 8.194, 5.319], [1.767, 7.112, 1.076], [3.496, 2.46, 2.831], [6.311, 2.084, 9.216], [0.028, 1.014, 4.072]], "Zn": [[5.221, 10.783, 4.213], [4.314, 6.744, 8.329], [6.033, 4.485, 1.639], [0.444, 3.445, 10.549], [0.121, 7.897, 3.535], [5.367, 3.17, 6.446], [4.323, 10.458, 1.219], [3.148, 1.193, 9.796], [0.984, 4.414, 2.455], [1.249, 10.327, 1.02], [10.371, 3.943, 5.002], [0.8, 6.437, 6.141], [6.527, 8.972, 10.313]]}}, "run_times": ["r²SCAN response to a field in our DFT code, 4 runs (97 to 103 atoms): 29 to 33 s each on one H100."]}